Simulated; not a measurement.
{"formula": "MgNiO3", "space_group": "Pnma", "property": "band gap", "method": {"name": "HSE06, without phonons or spin–orbit coupling, but for the values that name the coupling", "program": "dft", "known_error": "In our tests on eight compounds of Cr, Fe, Co or Ni without moments, HSE06's gap was always wider than the measured one, by 0.5 to 2.3 eV, about as much as it lay above plain r²SCAN's."}, "notes": ["If this gap lies between the filled and the empty d levels of Ni, HSE06 may overstate it, since in pyrite it sets such levels over 1 eV farther apart than GW does (Zhang and Jiang, 2021, Front. Chem. 9, 747972).", "HSE06's band edges were sought on its k-mesh, at points where the ground state's bands lie at or near their edges, and where its own levels pointed to a narrower gap. So a place that symmetry doesn't fix is usually taken from those bands, and is only rough.", "The change that spin–orbit coupling makes to the gap is from HSE06 made self-consistent with it.", "Coordinates of k are in the reciprocal axes of the conventional cell."], "structure": {"cell": {"a": 5.105, "b": 7.073, "c": 4.861}, "sites": [["Mg", "4c", 0.0731, 0.25, 0.4749], ["Ni", "4a", 0, 0, 0], ["O", "4c", 0.4451, 0.25, 0.6305], ["O", "8d", 0.1981, 0.5681, 0.6912]], "relaxed_in": "r²SCAN+U (U = 2.4 eV on Ni)", "starting_structure": "a guess, made by putting other elements into a known structure and scaling its cell"}, "values": {"band_gap_eV": 1.11, "gap_type": "indirect", "valence_top_at": "near k = (0.33, 0, 0)", "conduction_bottom_at": "zone-boundary point k = (0.5, 0, 0.5)", "least_direct_gap_eV": 1.2, "least_direct_gap_at": "Γ", "band_gap_with_spin_orbit_eV": 1.11, "valence_top_with_spin_orbit_at": "near k = (0.2, 0, 0)", "least_direct_gap_with_spin_orbit_eV": 1.21}, "ground_state": {"method": "r²SCAN+U", "program": "dft", "energy_above_hull_meV_per_atom": 172, "band_gap_eV": 0.38, "magnetic_order": "none"}, "notes_on_the_results": {"notes": ["The remaining notes are on the crystal's structure and ground state.", "Another structure of this formula, one built by analogy with a form of MgMnO₃, in space group R-3, lies 94 meV per atom below the crystal."]}, "run_times": {"this_property": ["HSE06 single point with band energies, 3 runs (20 atoms): from 32 s (96 k-points, bands at 5 k-points) to 69 s (96 k-points, bands at 9 k-points) on 16 vCPUs, summing to 2.2 min.", "r²SCAN single point, 2 runs (20 atoms): 8 s (72 k-points) and 17 s (216 k-points) on 4 vCPUs (AMD EPYC).", "r²SCAN single point with band energies (20 atoms, 144 k-points, bands at 143 k-points): 12 s on 16 vCPUs (AMD EPYC).", "r²SCAN single point with band energies (20 atoms, 144 k-points, bands at 8 k-points): 16 s on 4 vCPUs (AMD EPYC).", "r²SCAN+SOC single point with band energies (20 atoms, 72 k-points, with a search for the band edges over many further k-points): 11 s on 16 vCPUs (AMD EPYC).", "HSE06+SOC single point with band energies (20 atoms, 90 k-points, bands at 1 k-point): 2.5 min on 32 vCPUs (AMD EPYC).", "Together these used 2.1 vCPU-hours.", "Of these, the runs added for a hybrid functional (methods run: HSE06) used 18 vCPU-minutes.", "Of these, the runs added for HSE06 with spin–orbit coupling (methods run: r²SCAN, HSE06, r²SCAN+SOC, HSE06+SOC) used 1.8 vCPU-hours.", "A calculation may also rest on runs that weren't added for it."]}}